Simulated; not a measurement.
{"formula": "AgBiSnS4", "space_group": "Imma", "property": "lattice thermal conductivity", "of": {"temperature_K": 300}, "method": {"name": "harmonic phonons by finite displacements in r²SCAN+rVV10", "program": "Our DFT code for the forces and phonopy 4.13 for the interpolation, with our own scripts for the force constants and sums", "known_error": "In our tests of r²SCAN, 11 of 136 crystals with a measured structure had an imaginary mode, and in 7 crystals whose lowest mode was at 20i to 73i cm⁻¹, VASP's lay within 9 cm⁻¹ of it."}, "notes": ["Wavevectors q are in the reciprocal axes of the conventional cell.", "The vibrations are calculated without spin–orbit coupling, which can shift them with such heavy atoms.", "The remaining notes are on the crystal's structure and ground state.", "r²SCAN+rVV10 puts Cu's and Ag's filled d levels too high, so such a compound's gap is typically 0.6 to 1.1 eV too narrow, and can close."], "values": {"conductivity_W_per_m_K": null}, "structure": {"cell": {"a": 7.722, "b": 7.891, "c": 11.138}, "sites": [["Ag", "4e", 0, 0.25, 0.6272], ["Bi", "4a", 0, 0, 0], ["Sn", "4c", 0.25, 0.25, 0.25], ["S", "8h", 0, 0.0242, 0.2522], ["S", "8i", 0.2527, 0.25, 0.0222]], "relaxed_in": "r²SCAN+rVV10", "starting_structure": "a calculated one from the Alexandria database"}, "ground_state": {"method": "r²SCAN+rVV10", "program": "our DFT code", "energy_above_hull_meV_per_atom": 26, "magnetic_order": "none"}, "notes_on_the_results": {"notes": ["No conductivity was calculated, since the Boltzmann equation needs every phonon to be real.", "There are imaginary modes at 1 of the 5 wavevectors that were calculated. The lowest calculated mode is 15i cm⁻¹ at the zone-boundary point q = (0, 0, 1). It has 62% of its kinetic energy on Bi, 25% on S and 13% on Ag. So the crystal would probably distort at 0 K, unless zero-point motion prevents it. Heat can make such a structure stable, which harmonic phonons can't show."]}, "run_times": {"this_property": ["Our DFT code, r²SCAN+rVV10 single point, 65 runs: from 14 s (14 atoms, 6×6×6 k-mesh) to 2.0 min (28 atoms, 108 k-points) on 16 vCPUs, summing to 63 min.", "Our DFT code, r²SCAN DFPT permittivity and Born charges with their ground state (14 atoms, 72 k-points, 6×6×6 k-mesh for the density and further k-points of its own for the field's response): 1.8 min on 16 vCPUs (AMD EPYC).", "phonopy, phonon spectrum and thermal properties from given force constants (14 atoms): 7 s on 4 vCPUs (Intel Xeon).", "phonopy, phonon density of states from given force constants (14 atoms): 3 s on 4 vCPUs (Intel Xeon).", "Together these used 17 vCPU-hours."]}}